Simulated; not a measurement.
{"formula": "La4GeSbTe2", "space_group": "P2/m", "property": "orbital make-up of the electronic states", "method": {"name": "r²SCAN+rVV10, with Löwdin's projections of the states", "program": "our DFT code", "known_error": "In our tests on 61 crystals, our DFT code and VASP agreed within 0.05 eV on a centre and 1 point on a share nine times in ten, but another choice of orbitals often changes a share by 10 to 60% of itself, and typically moves a centre by 0.1 eV, or by 0.3 for an early metal's d and 0.7 for a metal's p."}, "notes": ["Our DFT code projects the states on free atoms' orbitals, made orthogonal by Löwdin's method, and our own script averages over energy, so counts and shares are approximate.", "A shell's centre is the mean energy of the middle 80% of its filled states, over all its element's atoms, and its marks are the means around their 10% and 90% points. Its count includes its share of the bonds, so a formally empty shell has one too.", "Energies are from the Fermi level, and states are counted down to −12 eV, or −17 for La 5d, Ge 4s, Ge 4p, Sb 5s, Sb 5p, Te 5s and Te 5p. A shell may have gaps between its marks, so its centre is a mean and needn't be a level. Weight in a distant band can pull a mark far out, and the centre too.", "Densities of states are of both spins, and are converged to about 5%, except beside narrow peaks and in dips. Those at the Fermi level are averaged over about 0.1 eV, so beside a steep edge they take in its tail.", "The rest of the states lies in shells that aren't named, such as most elements' outer s, or in no orbital, as between the atoms. Most metals' empty p shells aren't projected on, so their neighbours' counts and shares take in part of that weight.", "The d shell of La is wide enough to take in part of the neighbours' states, so its weight in the filled states and at the Fermi level can be too high.", "The f shell of La is empty in the free atom, so its count is mixed in from other states, and its weight in the filled states and at the Fermi level depends much on the projection.", "These states are calculated without spin–orbit coupling, which would split Sb 5p and Te 5p."], "values": {"filled_shells": {"La 5d": {"electrons_per_atom": 2.0, "centre_eV": null, "lower_mark_eV": null, "upper_mark_eV": -0.8}, "La 4f": {"electrons_per_atom": 0.2, "centre_eV": -1.93, "lower_mark_eV": -4.6, "upper_mark_eV": -0.5}, "Ge 4s": {"electrons_per_atom": 1.4, "centre_eV": -7.63, "lower_mark_eV": -7.7, "upper_mark_eV": -7.3}, "Ge 4p": {"electrons_per_atom": 3.1, "centre_eV": -1.33, "lower_mark_eV": -2.1, "upper_mark_eV": -1.0}, "Sb 5s": {"electrons_per_atom": 1.5, "centre_eV": -9.17, "lower_mark_eV": -9.3, "upper_mark_eV": -8.9}, "Sb 5p": {"electrons_per_atom": 3.7, "centre_eV": -2.29, "lower_mark_eV": -3.2, "upper_mark_eV": -1.8}, "Te 5s": {"electrons_per_atom": 1.6, "centre_eV": -11.84, "lower_mark_eV": -12.0, "upper_mark_eV": -11.6}, "Te 5p": {"electrons_per_atom": 4.5, "centre_eV": -3.59, "lower_mark_eV": -4.3, "upper_mark_eV": -2.5}}, "states_at_the_fermi_level_per_eV_per_atom": 0.29, "mean_states_per_eV_per_atom_in_ranges_from_the_fermi_level": {"−1.5 to 0 eV": 0.52, "−0.3 to 0 eV": 0.24, "0 to 0.3 eV": 0.42, "0 to 1.5 eV": 0.83}, "shares_at_the_fermi_level_percent": {"La 5d": 74, "La 4f": 10, "Te 5p": 4, "Ge 4p": 4, "Sb 5p": 3, "the rest": 4}, "states_at_the_fermi_level_per_eV_per_atom_of_its_element": {"La 5d": 0.43, "La 4f": 0.061, "Ge 4s": 0.001, "Ge 4p": 0.1, "Sb 5s": 0.001, "Sb 5p": 0.063, "Te 5s": 0.002, "Te 5p": 0.051}}, "structure": {"cell": {"a": 7.888, "b": 4.538, "c": 7.914, "beta": 109.27}, "sites": [["La", "2m", 0.2447, 0, 0.7654], ["La", "2n", 0.2339, 0.5, 0.2294], ["Ge", "1a", 0, 0, 0], ["Sb", "1e", 0.5, 0.5, 0], ["Te", "1f", 0, 0.5, 0.5], ["Te", "1g", 0.5, 0, 0.5]], "relaxed_in": "r²SCAN+rVV10", "starting_structure": "a calculated one from the Alexandria database"}, "ground_state": {"method": "r²SCAN+rVV10", "program": "our DFT code", "energy_above_hull_meV_per_atom": 5, "magnetic_order": "none"}, "notes_on_the_results": {"notes": ["Part of La 5d lies far down, among the s bands, which pull its lower mark down to −7.5 eV, and can pull its centre too, which comes out at −2.63 eV, so neither is given as a value.", "Within 1.5 eV of the Fermi level the density of states, per eV and atom and averaged over about 0.1 eV, is highest (2.43) at the upper end of that range. Within 1.5 eV of the Fermi level it is lowest (0.057) at −0.75 eV."]}, "run_times": {"this_property": ["Our DFT code, r²SCAN+rVV10 single point with density of states (8 atoms, 200 k-points, 1,215-point k-mesh for the density of states): 34 s on 16 vCPUs (AMD EPYC)."]}}